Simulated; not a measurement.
{"title": "the first reaction of Cl₂ near the Si–Si dimer bond of (*Ge)(*Si)(*SiCl)SiCl, on Si(100)-(2×1), with one Cl on each dimer atom", "sort": "an etchant's first reaction at a bond", "process": "chemical etching, by neutral molecules or atoms in a vacuum, with no ions, light or solvent", "equation": "the surface + Cl₂(g) → Cl (held as an anion, with a Bader charge of -0.6, near the surface but with no covalent bond to it) + Cl (on the site's own Si49 and its neighbour Si52), with the surface's Si49–Si52 (the named bond) parted", "notation": "A star marks an atom that is bound to the rest of the solid, a dot a dangling bond, and (g) one molecule or atom in the gas.", "surface": "Si(100)-(2×1), with one Cl on each dimer atom. Ge took the place of one of the Si atoms that bind the reacting atom to the solid.", "molecules": ["Cl₂, chlorine"], "method": {"slab": "The slab was cut from the bulk crystal, with 7 atomic layers and an H-capped back. The lowest 2 layers and their H are held. For this record DFT relaxed all but the 32 held atoms of the slab's 80 (GeSi₅₅H₁₆Cl₈), in a periodic cell of 10.87 by 10.87 Å at 90° (1.18 nm²) that is 27.5 Å high.", "dft": "Plane-wave PAW DFT, with a cutoff of 510 eV (around which the plane waves fade out), a 2×2 mesh of k-points shifted from Γ by 0.5 and 0.5 of a step, Gaussian smearing of 0.01 eV and a dipole correction. Each gas is one molecule in a box, at the same cutoff. Structures were converged on r²SCAN+rVV10's own forces, to 0.03 eV/Å unless a doubt says otherwise, by our optimiser, in which a learned potential only chooses the next point. Each energy is then a single point with a search for lower electronic states, magnetic ones included. The values in HSE06-D3(BJ), rev-vdW-DF2 and RPBE are such single points on r²SCAN+rVV10's structures, and not those methods' own minima or saddles. RPBE has no dispersion term, so can put a state that dispersion binds, as it does a large adsorbed molecule, far too high.", "search": "Paths were searched with the potential PET-MAD (PET-MAD-S 1.6, learned from r²SCAN without spin), with D3(BJ) added. From 3 choices of reacting atoms it relaxed 110 poses with the bonds half made, tried to climb from 18 of them to saddles, and drove the bonds from 10 other starts, and found 11 paths, repeats included. The choices were of these sorts: end on; side on. 3 of the lowest paths were then tried in DFT. The record gives one that runs downhill from the gas if there is one, and otherwise the lowest, preferring those without side reactions. Each saddle has a negative curvature in DFT, and was followed down on both sides. A lower path, or another reaction altogether, may exist. Any barrier between the gas and the path's start wasn't searched for in DFT. Beside those counts, a second search from 34 new starts, with another learned potential, offered DFT no further path. Paths that begin after some other reaction were refused.", "clusters": "A value “on a cluster” is the slab's in HSE06-D3(BJ), plus the named method's less HSE06-D3(BJ)'s on H12Cl4GeSi8, which is cut from each structure around the reacting atoms, with H on its 12 cut bonds. A gas is its own cluster. Those runs are the DFT code's, all-electron and scalar-relativistic, with the functionals in x2c-TZVPPall with added diffuse functions, and with no counterpoise correction. Whatever the cluster leaves out, such as most of a molecule's binding by dispersion, stays the hybrid's. As a test of the cut, the change from r²SCAN+rVV10 to HSE06-D3(BJ) in the barrier differs by 0.01 eV between cluster and slab, or 1% of that value.", "zero_point_terms": "They are harmonic, from the vibrations of 7 atoms at and around the reacting bonds, with all the others held.", "warnings": "The optimiser's points go through the program's interface for dynamics, which can warn of a trajectory's energy whenever the search jumps to an unrelated structure. A real change of electronic state at a given structure shows against its single point, and is then listed as a doubt."}, "known_errors": ["Where 17 saddles from the same search were set against experiments, mostly for small molecules on silicon and metals, r²SCAN+rVV10's energy from the gas was off by 0.38 eV on average (70% of their mean size), and too low in 16. Against seven measured activation energies of eliminations from silanes, halodisilanes and germanes in the gas, r²SCAN+rVV10 with zero-point terms was off by 0.18 eV on average (8%), and missed our mark on the changes between like reactions (0.28 eV off, or about 100% of their mean size). On those molecules ωB97M-V (7%) and CCSD(T) (5%) met our marks. The highest step of one atom's removal didn't predict the measured activation energies of eight whole etches of Si and SiO₂, and missed our mark. Three of those, all by halogens or their atoms, had a stage for which no path to a stable product was found, and the other five were off by 0.8 eV on average (about 80%).", "In a random 44 steps with a whole barrier, a harder search from another seed moved that by a mean 0.04 eV (3%), and lowered no highest saddle by over 0.05 eV, but in two it found only a barrier 0.3 or 0.5 eV (5 or 48%) higher. Of eight with a partial or stray path, it lowered one by 1.05 eV (75% of those barriers' mean). Of 11 with no barrier, it gave a saddle in one. ", "Energies are electronic ones, extrapolated to no smearing, with no zero-point, thermal or entropy terms and no spin–orbit coupling. They hold for this slab and coverage, and the slab's size wasn't varied for this case.", "Only this bond was searched, so the etchant may react more easily at another. "], "doubts": ["Some of these results are doubtful; see the notes after them."], "reacting_bonds": {"mechanism_searched": "A search for the cleavage of just this bond found no path from the whole etchant and surface. So this one asked only for one Cl–Cl bond's parting beside it, and the equation tells what followed.", "how_the_search_began": "end on", "bonds_to_break": ["Cl81–Cl82"], "pairs_that_the_search_drew_together": ["Si49–Cl81"]}, "outcome": "One saddle was found on the path.", "values": [{"quantity": "barrier", "definition": "The energy of the saddle less that of the path's start.", "eV": {"r²SCAN+rVV10": 0.63, "HSE06-D3(BJ)": 0.79, "rev-vdW-DF2": 0.55, "RPBE": 1.16, "ωB97M-V on a cluster": 0.99}, "agreement": "The slab's 3 methods with dispersion span 0.24 eV, or 38% of r²SCAN+rVV10's value.", "zero_point_term_to_add_eV": {"r²SCAN+rVV10": -0.01}}, {"quantity": "saddle's energy from the gas", "definition": "The energy of the saddle less that of the reactants apart. It's negative where the saddle lies below the gas's level.", "eV": {"r²SCAN+rVV10": 0.45, "HSE06-D3(BJ)": 0.59, "rev-vdW-DF2": 0.39, "RPBE": 1.27, "ωB97M-V on a cluster": 0.81}, "agreement": "The slab's 3 methods with dispersion agree on the sign, and span 0.20 eV, or 44% of r²SCAN+rVV10's value. RPBE, without dispersion, has the same sign as r²SCAN+rVV10.", "zero_point_term_to_add_eV": {"r²SCAN+rVV10": 0.0}}, {"quantity": "reverse barrier", "definition": "The energy of the saddle less that of the path's end.", "eV": {"r²SCAN+rVV10": 0.71, "HSE06-D3(BJ)": 0.62, "rev-vdW-DF2": 0.58, "RPBE": 0.46, "ωB97M-V on a cluster": 0.72}, "agreement": "The slab's 3 methods with dispersion span 0.13 eV, or 18% of r²SCAN+rVV10's value.", "zero_point_term_to_add_eV": {"r²SCAN+rVV10": -0.03}}, {"quantity": "largest rise", "definition": "Each method's own largest rise from one state to a later one, between the reactants and the products, among the states that it calculated. In r²SCAN+rVV10 it's from the path's start to the saddle.", "eV": {"r²SCAN+rVV10": 0.63, "HSE06-D3(BJ)": 0.79, "rev-vdW-DF2": 0.55, "RPBE": 1.27, "ωB97M-V on a cluster": 0.99}, "agreement": "The slab's 3 methods with dispersion span 0.24 eV, or 38% of r²SCAN+rVV10's value.", "zero_point_term_to_add_eV": {"r²SCAN+rVV10": -0.01}}, {"quantity": "adsorption energy", "definition": "The energy of the path's start less that of the reactants apart. It's negative where the gas binds, before it reacts. Only places near the reacting sites were searched.", "eV": {"r²SCAN+rVV10": -0.18, "HSE06-D3(BJ)": -0.2, "rev-vdW-DF2": -0.16, "RPBE": 0.11, "ωB97M-V on a cluster": -0.18}, "agreement": "The slab's 3 methods with dispersion agree on the sign, and span 0.04 eV, or 22% of r²SCAN+rVV10's value. RPBE, without dispersion, has the opposite sign to r²SCAN+rVV10.", "zero_point_term_to_add_eV": {"r²SCAN+rVV10": 0.01}}, {"quantity": "reaction energy", "definition": "The energy of the path's end less that of the reactants apart. It's negative where the step releases energy. The product is the minimum in which this path ends, and may not be the lowest.", "eV": {"r²SCAN+rVV10": -0.25, "HSE06-D3(BJ)": -0.03, "rev-vdW-DF2": -0.19, "RPBE": 0.82, "ωB97M-V on a cluster": 0.09}, "agreement": "The slab's 3 methods with dispersion agree on the sign, and span 0.22 eV, or 88% of r²SCAN+rVV10's value. RPBE, without dispersion, has the opposite sign to r²SCAN+rVV10. ωB97M-V on a cluster has the opposite sign to r²SCAN+rVV10.", "zero_point_term_to_add_eV": {"r²SCAN+rVV10": 0.03}}], "rate_constants": {"about": "log₁₀ of rates in s⁻¹ over one saddle at one site, by harmonic transition-state theory. Each takes its method's energies, and r²SCAN+rVV10's quantum vibrations of the atoms that the zero-point terms cover, with those under 50 cm⁻¹ raised to that. The spread is that of the methods with dispersion. It isn't the whole error, since tunnelling, other paths, anharmonic motion and the other atoms' entropy are left out. None is given where a barrier is too low for the theory, or from a molecule that the method binds by under 3kT. They haven't been checked against measurements, and aren't rates of growth or etching.", "tables": [{"of": "From the gas over the saddle. It's for a free site and an ideal gas at 1 Torr, and holds while adsorbed molecules mostly desorb again. None is given where they would mostly fill the site.", "rates": [{"celsius": 25, "log10_per_second": {"r²SCAN+rVV10": -5.9, "HSE06-D3(BJ)": -8.3, "rev-vdW-DF2": -4.8, "RPBE": -19.8, "ωB97M-V on a cluster": -11.9}, "spread_in_decades": 7.1}, {"celsius": 250, "log10_per_second": {"r²SCAN+rVV10": -2.3, "HSE06-D3(BJ)": -3.7, "rev-vdW-DF2": -1.7, "RPBE": -10.2, "ωB97M-V on a cluster": -5.8}, "spread_in_decades": 4.1}, {"celsius": 600, "log10_per_second": {"r²SCAN+rVV10": -0.3, "HSE06-D3(BJ)": -1.1, "rev-vdW-DF2": 0.1, "RPBE": -5.0, "ωB97M-V on a cluster": -2.3}, "spread_in_decades": 2.4}]}, {"of": "From the path's start over the saddle. The molecule can desorb instead, so this doesn't rank gases by how readily they react.", "rates": [{"celsius": 25, "log10_per_second": {"r²SCAN+rVV10": 0.9, "HSE06-D3(BJ)": -1.7, "rev-vdW-DF2": 2.4, "RPBE": null, "ωB97M-V on a cluster": -5.1}, "spread_in_decades": 7.5}, {"celsius": 250, "log10_per_second": {"r²SCAN+rVV10": 5.5, "HSE06-D3(BJ)": 4.0, "rev-vdW-DF2": 6.3, "RPBE": null, "ωB97M-V on a cluster": 2.0}, "spread_in_decades": 4.3}]}, {"of": "Backwards from the path's end over the saddle.", "rates": [{"celsius": 25, "log10_per_second": {"r²SCAN+rVV10": 1.1, "HSE06-D3(BJ)": 2.5, "rev-vdW-DF2": 3.2, "RPBE": 5.3, "ωB97M-V on a cluster": 0.8}, "spread_in_decades": 2.4}, {"celsius": 250, "log10_per_second": {"r²SCAN+rVV10": 6.1, "HSE06-D3(BJ)": 7.0, "rev-vdW-DF2": 7.3, "RPBE": 8.5, "ωB97M-V on a cluster": 6.0}, "spread_in_decades": 1.3}, {"celsius": 600, "log10_per_second": {"r²SCAN+rVV10": 8.8, "HSE06-D3(BJ)": 9.3, "rev-vdW-DF2": 9.6, "RPBE": 10.3, "ωB97M-V on a cluster": 8.7}, "spread_in_decades": 0.9}]}]}, "states": {"about": "All of these are r²SCAN+rVV10's, unless a key names another method. An atom's number is its place in the cell, and a bonded neighbour is any atom within about 1.3 times the sum of the covalent radii, which at a saddle can be a mere contact. Energies count from the surface before the step, with any arriving gas far away. An imaginary wavenumber is from DFT's curvature along a direction that the optimiser's model gave, so its size is a lower limit. Bader's charges are left out where their basins were doubtful, and on a slab with covalent bonds between like atoms, where their signs can mislead. Löwdin's are on another scale, and are too positive by the electrons that their orbitals miss, as their mean shows. A slab's gap and edges are those of the whole thin slab at its k-points, surface states and underside included, so they aren't the material's own. Those points omit Γ, so they can overstate even the slab's gap, and serve only to compare states. Where a molecule has no bound empty level, its LUMO is a state of its box. The dipole is the whole cell's, and is positive where its positive end is on top.", "in_order": [{"state": "the surface before the step", "is": "a minimum", "bonded_neighbours_Å": {"Si49": "Cl73 2.06, Si41 2.35, Si52 2.42, Ge48 2.39"}, "loewdin_charges_e": {"Si49": 0.4, "mean of all atoms": 0.04}, "gap_eV": {"r²SCAN+rVV10": 1.5, "HSE06-D3(BJ)": 1.95}, "band_edges_from_the_vacuum_eV": {"r²SCAN+rVV10": {"highest_filled": -6.19, "lowest_empty": -4.69}, "HSE06-D3(BJ)": {"highest_filled": -6.53, "lowest_empty": -4.58}}, "dipole_e_Å": -0.65}, {"state": "the arriving gas", "is": "a molecule of Cl₂", "lengths_Å": {"Cl81–Cl82": 1.99}, "bonded_neighbours_Å": {"Cl81": "Cl82 1.99", "Cl82": "Cl81 1.99"}, "loewdin_charges_e": {"Cl81": 0.05, "Cl82": 0.05, "mean of all atoms": 0.05}, "homo_lumo_gap_eV": {"r²SCAN+rVV10": 3.47, "HSE06-D3(BJ)": 4.75}}, {"state": "the path's start", "is": "a minimum", "energy_eV": -0.18, "lengths_Å": {"Cl81–Cl82": 1.99, "Si49–Cl81": 4.87}, "bonded_neighbours_Å": {"Si49": "Cl73 2.06, Si41 2.35, Si52 2.42, Ge48 2.39", "Cl81": "Cl82 1.99", "Cl82": "Cl81 1.99"}, "loewdin_charges_e": {"Si49": 0.4, "Cl81": 0.05, "Cl82": 0.04, "mean of all atoms": 0.04}, "gap_eV": {"r²SCAN+rVV10": 1.5, "HSE06-D3(BJ)": 1.95}, "dipole_e_Å": -0.68}, {"state": "the saddle", "is": "a saddle", "energy_eV": 0.45, "lengths_Å": {"Cl81–Cl82": 2.11, "Si49–Cl81": 2.74}, "imaginary_wavenumber_per_cm": 87, "bonded_neighbours_Å": {"Si49": "Cl73 2.06, Si41 2.36, Si52 2.64, Ge48 2.40", "Cl81": "Cl82 2.11", "Cl82": "Cl81 2.11"}, "loewdin_charges_e": {"Si49": 0.41, "Cl81": 0.04, "Cl82": -0.07, "mean of all atoms": 0.04}, "gap_eV": {"r²SCAN+rVV10": 1.17, "HSE06-D3(BJ)": 1.7}, "dipole_e_Å": -0.73}, {"state": "the path's end", "is": "a minimum", "energy_eV": -0.25, "lengths_Å": {"Cl81–Cl82": 2.62, "Si49–Cl81": 2.2}, "bonded_neighbours_Å": {"Si49": "Cl73 2.01, Cl81 2.20, Si41 2.32, Ge48 2.36", "Cl81": "Si49 2.20, Si52 2.28", "Cl82": "none"}, "loewdin_charges_e": {"Si49": 0.62, "Cl81": 0.12, "Cl82": -0.57, "mean of all atoms": 0.04}, "gap_eV": {"r²SCAN+rVV10": 0.85, "HSE06-D3(BJ)": 1.25}, "dipole_e_Å": -1.42, "other_bonds_since_the_reactants": "Si52–Cl81 formed, and Si49–Si52 parted"}]}, "structures": {"about": "Positions in Å of the reacting groups and the atoms that hold them, with the vacuum along +z. The minima and saddles are r²SCAN+rVV10's. The slab is periodic in its plane, so two bonded atoms may be printed a cell apart.", "the path's start": "Si41 4.15 6.73 13.73; Ge48 1.41 4.02 13.76; Si49 3.26 4.94 14.97; Si52 4.95 3.22 14.94; Cl73 2.78 5.44 16.91; Cl81 2.84 2.73 19.28; Cl82 1.54 1.50 20.16", "the saddle": "Si41 4.19 6.71 13.69; Ge48 1.41 4.01 13.80; Si49 3.19 5.04 15.03; Si52 5.04 3.15 15.00; Cl73 2.48 6.24 16.55; Cl81 3.23 3.19 17.06; Cl82 2.66 2.58 18.99", "the path's end": "Si41 4.20 6.76 13.66; Ge48 1.37 3.98 13.71; Si49 2.86 5.36 14.94; Si52 5.23 2.93 14.92; Cl73 1.81 6.57 16.15; Cl81 3.96 4.13 16.38; Cl82 2.88 4.88 18.64"}, "notes_on_the_results": {"doubts": ["By the path's end, Si49–Si52 parted too. The search didn't ask for that, and the energies include it."]}, "run_times": ["r²SCAN+rVV10 relaxation, with the learned potential PET-MAD choosing the steps, 10 runs (80 to 82 atoms): 36 to 130 s each on 16 vCPUs (AMD EPYC, Intel Xeon).", "r²SCAN+rVV10 single point, with a search for lower electronic states, 13 runs (80 to 82 atoms): 56 to 132 s each on 16 vCPUs (AMD EPYC, Intel Xeon).", "search for the step's paths with the learned potential PET-MAD and D3(BJ), 2 runs (82 atoms): 653 to 1,247 s each on 16 vCPUs (AMD EPYC, Intel Xeon).", "starts for a second search with the learned potential PET-MAD and D3(BJ), 2 runs (82 atoms): 136 to 226 s each on 8 vCPUs (Intel Xeon).", "searches for saddles and their ends with a learned potential, and not DFT, 2 runs (82 atoms): 209 to 324 s each on one shared H100.", "r²SCAN+rVV10 relaxation of a molecule in the DFT code, with the learned potential PET-MAD choosing the steps (2 atoms): 10 s on 8 vCPUs (AMD EPYC).", "r²SCAN+rVV10 single point of a molecule in the DFT code, with a search for lower electronic states (2 atoms): 13 s on 8 vCPUs (AMD EPYC).", "r²SCAN+rVV10 search for saddles and their ends in the DFT code, with the learned potential PET-MAD choosing the steps, 2 runs (82 atoms): 565 to 1,950 s each on 16 vCPUs (AMD EPYC).", "search for the lowest product with the learned potential PET-MAD and D3(BJ) (82 atoms): 136 s on 16 vCPUs (AMD EPYC).", "rev-vdW-DF2 single point of a molecule in the DFT code, with a search for lower electronic states (2 atoms): 9 s on 8 vCPUs (AMD EPYC).", "RPBE single point of a molecule in the DFT code, with a search for lower electronic states (2 atoms): 5 s on 8 vCPUs (AMD EPYC).", "HSE06-D3(BJ) single point of a molecule in the DFT code, with a search for lower electronic states (2 atoms): 9 s on 8 vCPUs (AMD EPYC).", "ωB97M-V single point of a molecule in the DFT code, with a search for lower electronic states (2 atoms): 19 s on 8 vCPUs (AMD EPYC).", "rev-vdW-DF2 single point, with a search for lower electronic states, 3 runs (80 to 82 atoms): 40 to 55 s each on 16 vCPUs (AMD EPYC).", "RPBE single point, with a search for lower electronic states, 3 runs (80 to 82 atoms): 34 to 51 s each on 16 vCPUs (AMD EPYC, Intel Xeon).", "HSE06-D3(BJ) single point, with a search for lower electronic states (80 atoms): 14 s on one H100.", "ωB97M-V single point, with a search for lower electronic states, 3 runs (80 to 82 atoms): 32 s each on one H200.", "HSE06-D3(BJ) single point, with a search for lower electronic states, 2 runs (82 atoms): 14 to 15 s each on one H200.", "r²SCAN+rVV10 force constants by finite differences in the DFT code, 7 runs (80 to 82 atoms): 245 to 706 s each on 16 vCPUs (AMD EPYC, Intel Xeon).", "r²SCAN+rVV10 force constants by finite differences in the DFT code (2 atoms): 23 s on 8 vCPUs (AMD EPYC).", "rev-vdW-DF2 single points on 3 structures in the DFT code, with a search for lower electronic states (82 atoms): 137 s on 16 vCPUs (AMD EPYC).", "RPBE single points on 3 structures in the DFT code, with a search for lower electronic states (82 atoms): 98 s on 16 vCPUs (AMD EPYC).", "HSE06-D3(BJ) single points on 3 structures in the DFT code, with a search for lower electronic states (82 atoms): 39 s on one H200.", "single points of a molecule or a capped cluster in HSE06-D3(BJ), ωB97M-V, r²SCAN+rVV10, in a triple-zeta basis, in the DFT code, 5 runs (2 to 25 atoms): 3 to 75 s each on 8 vCPUs (AMD EPYC, Intel Xeon).", "search for open lines to the bond with the learned potential PET-MAD and D3(BJ) (82 atoms): 404 s on 16 vCPUs (AMD EPYC).", "search for an intact product with the learned potential PET-MAD and D3(BJ) (82 atoms): 353 s on 16 vCPUs (AMD EPYC)."]}